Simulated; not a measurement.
{"formula": "Cu2O3", "space_group": "Fdd2", "property": "self-trapping of a carrier as a small polaron", "of": {"carrier": "hole"}, "method": {"name": "r²SCAN supercell at one k-point, searched from several distortions in PBEsol, with the carrier's self-interaction avoided by taking its energy from an orbital of the distorted, neutral cell and its forces from a run with a twentieth of it, and corrected for the cell's size", "program": "VASP 6.6.1, with our DFT code for the permittivities, and pydefect 0.10.1 for the correction", "known_error": "In 34 cases in oxides and halides, of which only three were free holes, it agreed with measurement on whether a carrier traps itself."}, "caution": "Some of these results are doubtful; see the notes after them.", "structure": {"cell": {"a": 9.577, "b": 11.875, "c": 3.446}, "sites": [["Cu", "16b", 0.1165, 0.2031, 0], ["O", "8a", 0, 0, 0.0763], ["O", "16b", 0.018, 0.3318, 0.1223]], "relaxed_in": "r²SCAN", "starting_structure": "a calculated one from the Alexandria database"}, "values": {"trapping_energy_eV": null}, "ground_state": {"method": "r²SCAN", "program": "our DFT code", "energy_above_hull_meV_per_atom": 73, "magnetic_order": "none"}, "notes_on_the_results": {"notes": ["The supercell has 80 atoms, and its images lie 9.6 Å apart. In that cell, at one mean-value k-point, away from Γ, VASP relaxed five starting distortions with PBEsol. In r²SCAN, at that k-point, the undistorted cell's highest filled orbital is 81% on O and 19% on Cu, counting only what lies within spheres about the atoms. The hole's level is the energy of the highest filled orbital of the distorted, neutral cell.", "Self-trapping energy: not settled, since from one starting structure its level reached the other band edge, which a semilocal gap puts too near, and the method can't follow it there.", "No starting structure that finished left the hole localised.", "The remaining notes are on the crystal's structure and ground state.", "In r²SCAN, a gap as narrow as this crystal's is often half the real one, or less."]}, "run_times": {"this_property": ["Our DFT code, r²SCAN single point (10 atoms, 160 k-points): 12 s on 4 vCPUs (Intel Xeon).", "Our DFT code, r²SCAN DFPT permittivity and Born charges with their ground state (10 atoms, 81 k-points): 12 min on 4 vCPUs (Intel Xeon).", "Our DFT code, r²SCAN DFPT Γ-point phonons with their ground state (10 atoms, 81 k-points): 15 min on 16 vCPUs (AMD EPYC)."]}}